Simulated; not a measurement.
{"formula": "Cs2HgZnF6", "space_group": "Fm-3m", "property": "Bader charges", "method": {"name": "r²SCAN, with Bader's analysis of the density", "program": "our DFT code", "known_error": "In our tests on over 100 crystals, our DFT code's and VASP's mean charges of an element differed by 0.01 e in the median, and by about 0.3 e at most, in perchlorates, where our DFT code's match a calculation with all the electrons."}, "notes": ["A Bader charge is not an oxidation state: in a salt it's usually smaller, and in an alloy it also counts how the atoms share the space.", "Our own script averages the atoms' charges, and gives any maximum of the density on a bond between two like atoms of a non-metal or metalloid to those atoms.", "The values leave out spin–orbit coupling.", "The remaining notes are on the crystal's structure and ground state.", "The gap of a halide in r²SCAN is typically 25 to 35% too narrow, by our tests."], "structure": {"cell": {"a": 8.771}, "sites": [["Cs", "8c", 0.25, 0.25, 0.25], ["Hg", "4a", 0, 0, 0], ["Zn", "4b", 0.5, 0.5, 0.5], ["F", "24e", 0.2659, 0, 0]], "relaxed_in": "r²SCAN", "starting_structure": "a calculated one from the Alexandria database"}, "values": {"mean_charges_e": {"Cs": 0.92, "Hg": 1.3, "Zn": 1.52, "F": -0.78}, "mean_basin_volumes_Å3": {"Cs": 30.1, "Hg": 17.6, "Zn": 8.6, "F": 13.7}}, "ground_state": {"method": "r²SCAN", "program": "our DFT code", "energy_above_hull_meV_per_atom": 0, "magnetic_order": "none"}, "run_times": {"this_property": ["Our DFT code, r²SCAN single point with Bader charges (10 atoms, 6×6×6 k-mesh): 11 s on 4 vCPUs (Intel Xeon)."]}}